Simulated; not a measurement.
{"material": "Al0.75Sc0.25N with Zr on 12.5% of the cation sites and compensating vacancies on 4.17% of the cation sites, stress-free", "series": ["Wurtzites with 6 Zr on cation sites and 2 cation vacancies, in a cell of 48 formula units, stress-free: the host changes", "Al0.75Sc0.25N with 6 X on cation sites and 2 cation vacancies, in a cell of 48 formula units, stress-free: the element X changes", "Al0.75Sc0.25N with 3n Zr on cation sites and n cation vacancies, in a cell of 48 formula units, stress-free: the number n changes"], "method": "Plane-wave PAW DFT in our DFT code, with static nuclei, in a neutral periodic cell of 48 formula units, Al28Sc12Zr6N48. Structures were searched with the learned potential PET-MAD, which also proposed the steps, and relaxed on r²SCAN+rVV10's forces at the k-point (¼, ¼, ¼). Values in r²SCAN, PBEsol and LDA are each relaxed again in that functional, on its own lattice, and HSE06's are single points on the r²SCAN+rVV10 structures. Energies, gaps and charges are taken on four k-points that include Γ, after a search for lower electronic states, which also tries spin in the main method, and in the others if the gap is narrow. A gap is between the last filled and the first empty level there, a defect's included. The smooth cutoff is centred at 570 eV, or 510 eV in HSE06. The cell's size and c/a are free, and it keeps its hexagonal or cubic shape. The cations are in one fixed quasi-random arrangement. Coordinations are Hoppe's effective ones, with their weighted bond lengths. PET-MAD tried each compensating vacancy or guest anion on each site in turn, separately in each stress-free phase. The layered structure is the wurtzite's own cell, relaxed with each column's mean buckling held at zero, so it needn't be a minimum. Rock salt and zinc blende have a quasi-random arrangement of their own. Two cells' levels are lined up by the mean electrostatic potential at their N atoms. There is no vibrational, surface or interface energy.", "known_errors": ["The checks against measurements give mean differences, for r²SCAN+rVV10 unless another method is named. Our marks were set beforehand. A value's is in brackets, and changes between compositions or stresses have to be within 50% of their size, with 80% going the right way.", "The lattice constant a, against AlScN and GaScN films: 0.8% off on 13 values (mark 1%); the changes are 31% off; 9 of 9 go the right way. This met our marks.", "The ratio c/a, against AlScN, AlBN, GaScN and ZnMgO films: 0.9% off on 20 values (mark 1.5%); the changes are 33% off; 12 of 12 go the right way. This met our marks.", "The HSE06 gap, against AlScN, AlBN, AlYN and ZnMgO films: 12% off on 13 values (mark 10%); the changes are 39% off; 7 of 8 go the right way. This missed our marks.", "The dopant's share past which rock salt is lower than wurtzite, against where it first appears in films: 33% off on 4 values (mark 25%). This missed our marks. It's 49% against 35 to 40% in AlScN, 37% against 58% in ZnMgO, and 19% against 30% in AlCrN.", "Other dopants weren't checked, nor the effects of vacancies or strain.", "VASP's r²SCAN+rVV10 differs by 1% on 7 energies (of 339 meV per formula unit on average).", "In undoped crystals, on 33 energies (of 350 meV per formula unit on average), the differences from the RPA are 3% for r²SCAN+rVV10, 5% for r²SCAN, 9% for PBEsol, 6% for LDA and 4% for HSE06.", "A doped cell's stress-free phases are searched twice, the second time harder. So a lower form may remain.", "Another quasi-random arrangement of the dopants changed 36 energies between phases by 5% on average, and 27 meV per formula unit at most."], "energy_over_the_wurtzite_phase_meV_per_formula_unit": {"layered hexagonal (held flat)": {"r²SCAN+rVV10": 70.0, "r²SCAN": 77.1, "PBEsol": 39.6, "LDA": 36.0, "HSE06": 66.2, "methods_agree_on_the_sign": "yes"}, "rock salt": {"r²SCAN+rVV10": 69.3, "r²SCAN": 111.4, "PBEsol": 1.2, "LDA": -17.8, "HSE06": 78.8, "methods_agree_on_the_sign": "no"}, "zinc blende": {"r²SCAN+rVV10": 161.0, "r²SCAN": 155.4, "PBEsol": 152.0, "LDA": 161.8, "HSE06": 161.3, "methods_agree_on_the_sign": "yes"}}, "lowest_of_these": {"r²SCAN+rVV10": "wurtzite", "r²SCAN": "wurtzite", "PBEsol": "wurtzite or rock salt (within 2 meV)", "LDA": "rock salt", "HSE06": "wurtzite"}, "changes": {"from": "AlN with Sc on 25% of the cation sites, stress-free", "the layered hexagonal (held flat) phase's energy over the wurtzite phase's, in meV per formula unit": {"r²SCAN+rVV10": -41.6, "r²SCAN": -45.2, "PBEsol": -35.2, "LDA": -30.4, "HSE06": -43.5, "methods_agree_on_the_sign": "yes"}, "the rock salt phase's energy over the wurtzite phase's, in meV per formula unit": {"r²SCAN+rVV10": -88.4, "r²SCAN": -91.0, "PBEsol": -73.3, "LDA": -71.2, "HSE06": -81.5, "methods_agree_on_the_sign": "yes"}, "the zinc blende phase's energy over the wurtzite phase's, in meV per formula unit": {"r²SCAN+rVV10": 61.2, "r²SCAN": 56.5, "PBEsol": 58.6, "LDA": 65.3, "HSE06": 57.6, "methods_agree_on_the_sign": "yes"}, "the wurtzite phase's gap, in eV": {"r²SCAN+rVV10": -1.12, "r²SCAN": -1.14, "PBEsol": -1.05, "LDA": -1.05, "HSE06": -1.22, "methods_agree_on_the_sign": "yes"}, "the wurtzite phase's last filled and first empty levels, in eV": {"HSE06": [0.77, -0.45]}}, "phases": {"wurtzite": {"search": "PET-MAD relaxed 239 starts, of which 163 kept this phase, and r²SCAN+rVV10 refined 8.", "r²SCAN+rVV10": {"a_A": 3.333, "c_A": 4.855, "c_over_a": 1.457, "mean_u": 0.4172, "least_and_most_buckling_of_a_column_A": [0.07, 0.55], "volume_per_cation_site_A3": 23.36, "by_element": {"Al": {"coordination": 4.0, "bond_A": 1.906, "bader_charge_e": 2.49}, "Zr": {"coordination": 4.4, "bond_A": 2.104, "bader_charge_e": 2.32}, "Sc": {"coordination": 4.1, "bond_A": 2.096, "bader_charge_e": 1.89}, "N": {"coordination": 3.6, "bond_A": 1.958, "bader_charge_e": -2.22}}}, "r²SCAN": {"a_A": 3.336, "c_A": 4.876}, "PBEsol": {"a_A": 3.344, "c_A": 4.811}, "LDA": {"a_A": 3.321, "c_A": 4.759}, "gap_eV": {"r²SCAN+rVV10": 2.81, "r²SCAN": 2.83, "PBEsol": 2.38, "LDA": 2.35, "HSE06": 3.59}, "lowest_sites_found": [{"what": "cation vacancy", "bonded_sites": ["N", "N", "N", "N"], "nearest_dopant_A": 3.1, "nearest_vacancy_A": 5.6}, {"what": "cation vacancy", "bonded_sites": ["N", "N", "N", "N"], "nearest_dopant_A": 3.1, "nearest_vacancy_A": 5.6}]}, "layered hexagonal (held flat)": {"r²SCAN+rVV10": {"a_A": 3.458, "c_A": 4.36, "c_over_a": 1.261, "mean_u": 0.5, "least_and_most_buckling_of_a_column_A": [0.0, 0.0], "volume_per_cation_site_A3": 22.57, "by_element": {"Al": {"coordination": 4.3, "bond_A": 1.964, "bader_charge_e": 2.51}, "Zr": {"coordination": 4.7, "bond_A": 2.103, "bader_charge_e": 2.31}, "Sc": {"coordination": 4.7, "bond_A": 2.113, "bader_charge_e": 1.89}, "N": {"coordination": 4.2, "bond_A": 2.013, "bader_charge_e": -2.22}}}, "r²SCAN": {"a_A": 3.462, "c_A": 4.369}, "PBEsol": {"a_A": 3.462, "c_A": 4.341}, "LDA": {"a_A": 3.438, "c_A": 4.299}, "gap_eV": {"r²SCAN+rVV10": 1.99, "r²SCAN": 2.02, "PBEsol": 1.59, "LDA": 1.55, "HSE06": 2.74}, "last_filled_and_first_empty_levels'_shifts_from_the_wurtzite_phase_eV": {"HSE06": [0.59, -0.26]}}, "rock salt": {"search": "PET-MAD relaxed 171 starts, of which 171 kept this phase, and r²SCAN+rVV10 refined 4.", "r²SCAN+rVV10": {"a_A": 4.265, "volume_per_cation_site_A3": 19.39, "by_element": {"Al": {"coordination": 5.7, "bond_A": 2.067, "bader_charge_e": 2.52}, "Sc": {"coordination": 5.8, "bond_A": 2.178, "bader_charge_e": 1.89}, "Zr": {"coordination": 5.8, "bond_A": 2.168, "bader_charge_e": 2.34}, "N": {"coordination": 5.4, "bond_A": 2.105, "bader_charge_e": -2.24}}}, "r²SCAN": {"a_A": 4.272}, "PBEsol": {"a_A": 4.26}, "LDA": {"a_A": 4.226}, "gap_eV": {"r²SCAN+rVV10": 0.84, "r²SCAN": 0.87, "PBEsol": 0.44, "LDA": 0.38, "HSE06": 1.52}, "last_filled_and_first_empty_levels'_shifts_from_the_wurtzite_phase_eV": {"HSE06": [0.41, -1.65]}, "lowest_sites_found": [{"what": "cation vacancy", "bonded_sites": ["N", "N", "N", "N", "N", "N"], "nearest_dopant_A": 3.0, "nearest_vacancy_A": 5.2}, {"what": "cation vacancy", "bonded_sites": ["N", "N", "N", "N", "N", "N"], "nearest_dopant_A": 3.0, "nearest_vacancy_A": 5.2}]}, "zinc blende": {"search": "PET-MAD relaxed 171 starts, of which 171 kept this phase, and r²SCAN+rVV10 refined 6.", "r²SCAN+rVV10": {"a_A": 4.584, "volume_per_cation_site_A3": 24.08, "by_element": {"Al": {"coordination": 4.0, "bond_A": 1.91, "bader_charge_e": 2.48}, "Sc": {"coordination": 4.0, "bond_A": 2.081, "bader_charge_e": 1.88}, "Zr": {"coordination": 4.0, "bond_A": 2.07, "bader_charge_e": 2.26}, "N": {"coordination": 3.7, "bond_A": 1.961, "bader_charge_e": -2.2}}}, "r²SCAN": {"a_A": 4.592}, "PBEsol": {"a_A": 4.585}, "LDA": {"a_A": 4.548}, "gap_eV": {"r²SCAN+rVV10": 1.91, "r²SCAN": 1.93, "PBEsol": 1.56, "LDA": 1.54, "HSE06": 2.61}, "last_filled_and_first_empty_levels'_shifts_from_the_wurtzite_phase_eV": {"HSE06": [0.44, -0.54]}, "lowest_sites_found": [{"what": "cation vacancy", "bonded_sites": ["N", "N", "N", "N"], "nearest_dopant_A": 3.2, "nearest_vacancy_A": 3.2}, {"what": "cation vacancy", "bonded_sites": ["N", "N", "N", "N"], "nearest_dopant_A": 3.2, "nearest_vacancy_A": 3.2}]}}, "r²SCAN+rVV10_structure_of_the_wurtzite_phase": {"cell_A": [[10.0, 0.0, 0.0], [0.0, 11.547, 0.0], [0.0, 0.0, 9.711]], "fractional_positions": {"Al": "0.9983 0.0025 0.0061; 0.1629 0.2513 0.0261; 0.9920 0.1526 0.2491; 0.9908 0.9990 0.5079; 0.9964 0.1594 0.7603; 0.0025 0.4872 0.0123; 0.1540 0.9213 0.2582; 0.0061 0.5026 0.4998; 0.1589 0.7558 0.5170; 0.9879 0.6730 0.7676; 0.1564 0.9214 0.7535; 0.3390 0.1627 0.2600; 0.5089 0.4046 0.2714; 0.5101 0.2392 0.5048; 0.3374 0.4992 0.0273; 0.4992 0.7578 0.0045; 0.5090 0.9229 0.2614; 0.5063 0.7610 0.5089; 0.5022 0.9164 0.7523; 0.8403 0.2431 0.0061; 0.6664 0.1615 0.2555; 0.6687 0.0037 0.5116; 0.8340 0.2320 0.5059; 0.6735 0.1598 0.7561; 0.8317 0.7578 0.0118; 0.8284 0.9270 0.2560; 0.6716 0.6810 0.7643; 0.8377 0.9189 0.7587", "Zr": "0.1564 0.2555 0.4614; 0.1718 0.4192 0.7372; 0.0028 0.6654 0.2357; 0.8374 0.4136 0.7160; 0.6702 0.4976 0.9809; 0.8277 0.7521 0.4942", "Sc": "0.1636 0.7538 0.9791; 0.3263 0.0021 0.0059; 0.4971 0.2533 0.9907; 0.3302 0.9858 0.4852; 0.3275 0.1599 0.7341; 0.5128 0.4208 0.7025; 0.3364 0.6843 0.2434; 0.3392 0.5075 0.4633; 0.3410 0.6759 0.7393; 0.6694 0.9985 0.9924; 0.8322 0.4030 0.2701; 0.6538 0.6599 0.2441", "N": "0.9934 0.9954 0.1998; 0.1642 0.2213 0.2223; 0.9837 0.1504 0.4442; 0.1638 0.4260 0.4935; 0.9954 0.0002 0.7024; 0.1451 0.2424 0.6898; 0.0021 0.1652 0.9573; 0.1709 0.4168 0.9655; 0.9871 0.4971 0.2016; 0.1632 0.7701 0.1903; 0.0115 0.6619 0.4532; 0.1377 0.9091 0.4527; 0.0016 0.5221 0.7018; 0.1452 0.7579 0.7194; 0.9804 0.6568 0.9662; 0.1519 0.9288 0.9456; 0.3327 0.9970 0.2318; 0.5011 0.2419 0.2119; 0.3427 0.1661 0.4636; 0.4986 0.3952 0.4679; 0.3296 0.9801 0.7046; 0.5157 0.2362 0.7043; 0.3156 0.1742 0.9517; 0.4875 0.4251 0.9429; 0.3680 0.5091 0.2248; 0.5031 0.7734 0.1959; 0.3316 0.7006 0.4725; 0.5196 0.9181 0.4562; 0.3388 0.5080 0.6899; 0.5211 0.7603 0.7035; 0.3454 0.6627 0.9657; 0.4945 0.9115 0.9446; 0.6659 0.0025 0.2065; 0.8319 0.2297 0.2004; 0.6694 0.1610 0.4528; 0.8670 0.3937 0.4858; 0.6703 0.9970 0.7122; 0.8340 0.2264 0.6997; 0.6804 0.1724 0.9480; 0.8528 0.4000 0.9465; 0.6609 0.4803 0.1969; 0.8296 0.7651 0.2133; 0.6554 0.6803 0.4507; 0.8278 0.9296 0.4533; 0.6808 0.5202 0.7467; 0.8332 0.7567 0.7122; 0.6676 0.6853 0.9667; 0.8485 0.9118 0.9520"}}, "run_times": ["one phase's search with PET-MAD, and its r²SCAN+rVV10 relaxations in our DFT code, 6 runs (94 atoms): 382 to 1,637 s each on 8 vCPUs (AMD EPYC).", "one route's r²SCAN+rVV10 relaxations and elastic bands in our DFT code, with starts and steps from PET-MAD (94 atoms): 683 s on 8 vCPUs (AMD EPYC).", "r²SCAN+rVV10 single points in our DFT code, with a search for lower electronic states and Bader charges (94 atoms): 464 s on 16 vCPUs (AMD EPYC).", "the phases, bands and saddle relaxed again in r²SCAN, in our DFT code, with steps from PET-MAD (94 atoms): 1,157 s on 8 vCPUs (AMD EPYC).", "r²SCAN single points in our DFT code, with a search for lower electronic states (94 atoms): 365 s on 16 vCPUs (Intel Xeon).", "the phases, bands and saddle relaxed again in PBEsol, in our DFT code, with steps from PET-MAD (94 atoms): 660 s on 8 vCPUs (AMD EPYC).", "PBEsol single points in our DFT code, with a search for lower electronic states (94 atoms): 125 s on 16 vCPUs (AMD EPYC).", "the phases, bands and saddle relaxed again in LDA, in our DFT code, with steps from PET-MAD (94 atoms): 537 s on 8 vCPUs (AMD EPYC).", "LDA single points in our DFT code, with a search for lower electronic states (94 atoms): 129 s on 16 vCPUs (AMD EPYC).", "HSE06 single points in our DFT code, with a search for lower electronic states (94 atoms): 67 s on one H200."]}